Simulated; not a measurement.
{"formula": "ZrTe5", "space_group": "Cm", "property": "relaxed structure and formation energy", "method": {"name": "r²SCAN+rVV10", "program": "dft", "known_error": "On layered crystals in our tests, it missed measured formation enthalpies by 0.08 eV per atom and volumes by 1.9% on average. Its competing phases and elements may have used any of our builds. Put on one zero, their energies agreed within 0.13 meV per atom in nine of ten, but about one magnetic run in fifty ended in another state."}, "notes": ["A learned potential took the relaxation's first steps, and DFT finished it. No distortion of lower symmetry was looked for, except any that an order of spins or orbitals brings, so the crystal may be unstable against one.", "The values with spin–orbit coupling rest on a further run, with no atom moved. All the others leave it out.", "The hull is built from a list of measured and predicted phases of these elements, in the same method. Most of those were relaxed by a learned potential and then loosely by DFT, which in a few left the potential's cell as it was.", "In our tests the cohesive energies of 22 transition metals missed by 0.4 eV per atom on average, and a compound carries its elements' errors in proportion.", "A label such as Te1 counts that element's sites, in the structure's order.", "The formation energy is relative to ω-Zr (lower in r²SCAN+rVV10 than its usual form) and trigonal Te.", "With spin–orbit coupling a gap in r²SCAN+rVV10 is usually too narrow, so it needn't be nearer the real one than the gap without."], "caution": "Some of these results are doubtful; see the notes after them.", "structure": {"cell": {"a": 13.897, "b": 3.998, "c": 8.904, "beta": 127.44}, "sites": [["Zr", "2a", 0, 0, 0], ["Te", "2a", 0.0572, 0, 0.7295], ["Te", "2a", 0.3664, 0, 0.681], ["Te", "2a", 0.5167, 0, 0.2618], ["Te", "2a", 0.6951, 0, 0.191], ["Te", "2a", 0.7523, 0, 0.9094]], "relaxed_in": "r²SCAN+rVV10", "before_relaxation": {"source": "a calculated one from the Alexandria database", "space_group": "Cm", "cell": {"a": 14.194, "b": 4.016, "c": 9.345, "beta": 126.02}, "sites": [["Zr", "2a", 0, 0, 0], ["Te", "2a", 0.0707, 0, 0.757], ["Te", "2a", 0.3787, 0, 0.7008], ["Te", "2a", 0.5078, 0, 0.243], ["Te", "2a", 0.6888, 0, 0.189], ["Te", "2a", 0.7605, 0, 0.9306]]}}, "values": {"formation_energy_eV_per_atom": -0.532, "energy_above_hull_meV_per_atom": 41, "cohesive_energy_eV_per_atom": 3.62, "band_gap_eV": 0.4, "gap_is_direct": false, "least_direct_gap_eV": 0.71, "density_g_per_cm3": 6.17, "volume_Å3_per_atom": 32.73, "magnetic_order": "none", "formation_energy_with_spin_orbit_eV_per_atom": -0.526, "band_gap_with_spin_orbit_eV": 0.16, "least_direct_gap_with_spin_orbit_eV": 0.38, "dimensions_of_bonding": 2, "is_polar": true, "nearest_neighbours_Å": {"Te–Te": 2.91, "Zr–Te": 2.94}, "neighbours": {"Zr": "8 Te at 2.94 to 3.02 Å", "Te1": "4 Te (2 at 2.94 and 2 at 3.13 Å) and 1 Zr at 2.96 Å", "Te2": "2 Zr at 3.02 Å and 2 Te at 3.13 Å", "Te3": "1 Te at 2.91 Å and 2 Zr at 2.97 Å", "Te4": "2 Te at 2.91 and 3.06 Å and 2 Zr at 2.94 Å", "Te5": "3 Te (2 at 2.94 and 1 at 3.06 Å) and 1 Zr at 3.02 Å"}, "shortest_distances_of_other_pairs_Å": {"Zr–Zr": 4.0}, "lowest_mixture_of_other_formulas": [{"formula": "ZrTe3", "space_group": "P2_1/m", "share_of_atoms": 0.667, "formation_energy_eV_per_atom": -0.831, "structure_is_from": "the Materials Project"}, {"formula": "Te", "share_of_atoms": 0.333}], "energy_above_that_mixture_meV_per_atom": 22}, "measured": ["Measured on ZrTe5 (orthorhombic Cmcm): band gap 0.01 eV (single crystal, 2 K, magneto-optical transmission).", "Measured on ZrTe5 (phase not stated): band gap 0.01 eV (single crystal, 3e+16 carriers per cm³, approximate, self-flux grown, resistivity peak at 80 K, magneto-optical transmission).", "Measured on ZrTe5 (Cmcm): density 6.079 g/cm³ (298 K, pycnometry).", "Measured on ZrTe5 (Cmcm): density 6.102 g/cm³ (X-ray lattice constants).", "Measured on ZrTe5 (Cmcm): optical gap 0.03 eV (single crystal, 3e+16 carriers per cm³, low-carrier sample A, absorption onset well above the 6 meV band gap, optical conductivity).", "Measured on ZrTe5 (Cmcm): optical gap 0.07 eV (single crystal, sample B, sample-dependent absorption onset, optical conductivity)."], "notes_on_the_results": {"notes": ["With a gap as narrow as this crystal's, r²SCAN+rVV10 can put the wrong valley lowest, as it does in Ge.", "Through its 8 Te, Zr shares faces with 2 Zr.", "The strongest bonds, judged by their lengths, form layers, and the shortest contact between those is Te–Te at 4.01 Å.", "The crystal lies 41 meV per atom above another structure of this formula, one from the Materials Project in space group Cmcm. That structure has a formation energy of −0.573 eV per atom and 33.8 Å³ per atom, and is listed with 12 atoms in its primitive cell. On its own mesh of k-points, that structure's gap is 0.1 eV in r²SCAN+rVV10 (a full calculation, which looks between those k-points, may find it up to 1 eV narrower, or closed). The Materials Project or the COD lists a sample in that space group.", "No moments survive from a start with parallel spins.", "The band gap is indirect, from a point near k = (0.01, 0.08, 0.34) to the zone-boundary point k = (1, 0, 0). The least direct gap lies at the zone-boundary point k = (1, 0, −0.5). Here k is in the reciprocal axes of the conventional cell.", "In r²SCAN+rVV10, a gap as narrow as this crystal's is often half the real one, or less."]}, "run_times": {"relaxation_and_ground_state": ["The learned potential PET-MAD, first guess at the structure, which DFT may not use (6 atoms): 10 s on 4 vCPUs (AMD EPYC).", "r²SCAN+rVV10 single point, 3 runs (6 atoms): from 8 s (60 k-points) to 15 s (288 k-points) on 4 vCPUs (AMD EPYC), summing to 35 s.", "r²SCAN+rVV10 relaxation, 2 runs (6 atoms): 24 s (96 k-points, 12 steps) and 25 s (225 k-points, 10 steps) on 16 vCPUs.", "r²SCAN+rVV10 single point with band energies (6 atoms, 135 k-points, bands at 184 k-points): 11 s on 16 vCPUs (AMD EPYC).", "r²SCAN+rVV10 single point with band energies, 4 runs (6 atoms, 135 k-points): from 10 s (bands at 20 k-points) to 16 s (bands at 42 k-points) on 4 vCPUs (AMD EPYC), summing to 46 s.", "r²SCAN+rVV10+SOC single point with band energies, 2 runs (6 atoms, 60 k-points): 12 s (with a search for the band edges over many further k-points) and 13 s (bands at 13 k-points) on 16 vCPUs.", "Together these used 29 vCPU-minutes."]}}